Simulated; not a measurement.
{"formula": "K2Ho2PaSe6", "space_group": "C2/m", "property": "magnetic ground state among collinear orders", "method": {"name": "r²SCAN+rVV10", "program": "our DFT code", "known_error": "On compounds of Ce, Yb and the actinides in our tests, it told rightly whether a magnet has a net moment or is an antiferromagnet in 29 of 41, and gave moments to 30 of 43 that have no magnetic order. Its competing phases and elements may have used any of our builds. Put on one zero, their energies agreed within 0.13 meV per atom in nine of ten, but about one magnetic run in fifty ended in another state."}, "notes": ["The moments are spins alone, and a site's is that within a sphere whose radius is about 0.4 of its atom's shortest bond.", "The values with spin–orbit coupling rest on a further run, with no atom moved and the spins started along c. All the others leave it out. That run, and the one without it on the same k-points, are VASP's in r²SCAN, since our DFT code can't add it with our PAW files that hold 4f electrons in the core. VASP's hold them there too.", "Few compounds of Pa have been made, so a missing competing phase is likelier than usual.", "Ho is calculated as trivalent, with its 4f electrons held in the core, so their moment and levels are left out. Its PAW file is pslibrary's, regenerated with an added f projector that was set by agreement with VASP.", "A partly filled 5f shell has several states in r²SCAN, and a calculation can end in one that is up to 0.1 eV per atom above the lowest, with another gap and another ranking of the magnetic orders.", "The moments on protactinium are the spins alone, without the orbital moment, which opposes the spin and is usually as large or larger. The real moments on protactinium, and their order, may be quite different, or they may vanish.", "r²SCAN puts the filled 5f levels of protactinium too high and the empty ones too low, so the real gap may be much wider than r²SCAN's.", "With spin–orbit coupling a gap in r²SCAN+rVV10 is usually too narrow, so it needn't be nearer the real one than the gap without.", "The ground state's values with spin–orbit coupling are our DFT code's without it, plus the changes that VASP finds in r²SCAN, since our DFT code can't add it with our PAW files that hold 4f electrons in the core."], "caution": "Some of these results are doubtful; see the notes after them.", "structure": {"cell": {"a": 7.161, "b": 12.415, "c": 8.036, "beta": 107.34}, "sites": [["K", "4g", 0, 0.167, 0], ["Ho", "4h", 0, 0.3335, 0.5], ["Pa", "2c", 0, 0, 0.5], ["Se", "4i", 0.2665, 0, 0.2955], ["Se", "8j", 0.2354, 0.1673, 0.7045]], "relaxed_in": "r²SCAN+rVV10", "starting_structure": "a calculated one from the Alexandria database"}, "values": {"magnetic_order_without_4f_moments": "ferromagnetic", "kind_of_order_is_decided_in_this_method": false, "net_moment_without_4f_moments_μB_per_formula_unit": 1.0, "magnetisation_without_4f_moments_T": 0.034, "site_moments_without_4f_moments_μB": {"Pa": 0.96}, "with_spin_orbit": {"sizes_of_spin_moments_without_4f_moments_μB": {"Pa": 0.94}, "net_spin_moment_without_4f_moments_μB_per_formula_unit": 0.95}, "without_it_on_the_same_k_points": {"sizes_of_spin_moments_without_4f_moments_μB": {"Pa": 0.98}, "net_spin_moment_without_4f_moments_μB_per_formula_unit": 1.0}, "list_of_orders": [{"order": "parallel spins", "energy_meV_per_magnetic_atom": 0}, {"order": "spins opposed in none of the Pa–Pa pairs at 7.16 Å and all at 8.04 Å", "energy_meV_per_magnetic_atom": 0.0}, {"order": "spins opposed in 2/3 of the Pa–Pa pairs at 7.16 Å and none at 8.04 Å", "energy_meV_per_magnetic_atom": 1.9}, {"order": "spins opposed in 2/3 of the Pa–Pa pairs at 7.16 Å and all at 8.04 Å", "energy_meV_per_magnetic_atom": 2.0}]}, "ground_state": {"method": "r²SCAN+rVV10", "program": "our DFT code", "energy_above_hull_meV_per_atom": 13}, "notes_on_the_results": {"notes": ["By their coarse meshes of k-points, the list's energies can be several meV off.", "The magnetic order is undecided, since the lowest states are too close to rank with confidence. One of them has opposed spins and no net moment, and the values are for another.", "This is the lowest state found from seven collinear starts. The list's distances and energies, per Pa, are from rougher runs with fewer k-points, on the structure relaxed from parallel spins. With the full k-points, and relaxed only where that promised a gain, the best other state lies within 0.1 meV per Pa of it. In the rougher runs, an opposed order at +2.0 meV per Pa has a gap in r²SCAN+rVV10 that is 0.06 eV wider than parallel spins'. The list leaves out the state without moments, which lies at +474.", "The ground state's band edges weren't searched for again with spin–orbit coupling, so its gap with that may be too wide."]}}